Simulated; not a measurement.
{"material": "amorphous SiO₂/largely crystalline HfO₂ with an oxide layer of 50% Sn and 50% Te", "family": "dipole layers between amorphous silica and largely crystalline hafnia", "design": {"dopant": "Sn", "codopant": "Te", "share": 50}, "added_cations_1e14_per_cm2": {"Sn": 3.63, "Te": 3.63}, "method": "Learned potentials made this structure. NEP89 quenched the two films, and PET-MAD relaxed them, and then, with every mass set to 25 u, melted the middle of the stack at 5000 K, held it at 3200 K for 4.5 ps, cooled it to 1400 K in 9 ps and then to 100 K, and relaxed it. r²SCAN at 500 eV (PAW, Γ point, dipole correction) then relaxed it for up to 12 steps, towards 0.12 eV/Å. Atoms tagged 0 stayed where the potentials put them, and those tagged 2 moved as one body. The undoped stacks' and crystalline oxides' values were calculated beforehand in the DFT code, with the same PAW files. A threshold shift is the vacuum step of a blank, which is the same stack with a layer of HfO₂, less this stack's.", "check_against_measurements": "This method missed its check: for six elements, differences between mean shifts were 0.32 V off, where 0.25 was allowed and predicting no change gives 0.44. That supports a large change's direction, and not its size. The other quantities are unchecked. No measured shift was compared for Sn. No measured shift was compared for Te.", "limits": "There is no silicon channel, gate metal or fixed charge, and the layer was put at the interface by hand. The potentials have no explicit long-range electrostatics. PET-MAD's energies favour large dipoles more than r²SCAN's do, so it probably exaggerates differences between layers. The slab's free faces can set its gap. The melt's height is fixed by an assumed volume for each oxide, which the added thickness mostly repeats.", "note": "This is one small glass. Its step scatters from glass to glass by 0.6 to 1.2 V, depending on the layer, so only the mean of many is a prediction. A state's shares are as the DFT code divides it among the atoms, and another division would give other shares.", "zero_of_the_shifts": "The blank only adds HfO₂ to HfO₂, which should shift nothing, yet its vacuum step lies 0.26 ± 0.05 V from that of the stack with no layer, for an unknown cause. So the zero of these shifts is unsure by about that much, and those from the blank were mostly more negative than the measured ones.", "threshold_shift_of_all_cells_V": {"mean": -0.39, "standard_error": 0.078, "cells": 126, "mean_from_the_stack_with_no_layer": -0.134}, "r2SCAN": {"vacuum_step_hafnia_less_silica_eV": -1.826, "slab_gap_eV": 3.519, "highest_filled_state_shares": {"O": 0.75, "Si": 0.01, "Hf": 0.04, "Sn": 0.01, "Te": 0.2}, "lowest_empty_state_shares": {"O": 0.54, "Si": 0.02, "Hf": 0.05, "Sn": 0.29, "Te": 0.1}, "threshold_shift_V": 0.85, "largest_force_left_eV_per_angstrom": 0.197, "dopants": {"Sn": {"effective_coordination_number": 5.09, "oxygen_bond_angstrom": 2.044, "share_of_its_oxygens_on_Si": 0.26, "share_of_its_oxygens_on_Hf": 0.53}, "Te": {"effective_coordination_number": 3.35, "oxygen_bond_angstrom": 1.925, "share_of_its_oxygens_on_Si": 0.33, "share_of_its_oxygens_on_Hf": 0.4}}, "Si_O_Si_bridges": 42, "oxygens_on_one_Si": 12, "O_O_bonds": 0}, "structure_from_the_learned_potentials": {"cell_angstrom": [10.5, 10.5, 30.0], "elements": "O O O O O O Si O Si Si Si O O O O O Si Si Si O O O O O O Si Si Si O O O Si O O O O Si O O O O Si O O O O Si Si O O Si Si O O Si O O O O O Si Si Si Si O O O Si O O O Si O O Hf O O Hf O Hf O O O Hf O Hf O O O O Hf O Hf Hf Hf Hf O O O O O O Hf O O O Hf O Hf O O O O Hf O O Hf Hf O O O Hf O O Hf O Hf O O O Hf Hf O O O Hf Hf O O O O Hf O O Sn O O O O Te O O O Sn O O Te Te O Sn O O O Sn O O Te O", "tags": "101110011011010001010010011000100001011110010000100011110011111001010101211122122221221112212111211211222111121122221212211221122111221221112221111111111111111111111111", "positions_angstrom": [[8.28, 2.708, 9.948], [5.072, 6.774, 6.605], [4.306, 6.967, 10.076], [6.427, 8.36, 20.829], [7.168, 9.822, 12.669], [7.881, 7.636, 6.267], [1.552, 8.604, 6.61], [5.374, 8.125, 13.443], [3.102, 5.85, 9.817], [4.148, 9.952, 6.442], [8.292, 0.168, 11.89], [5.74, 8.847, 10.819], [2.979, 3.093, 6.512], [9.617, 6.143, 15.217], [3.766, 5.393, 8.334], [9.77, 1.144, 8.699], [4.413, 2.364, 6.743], [5.673, 9.287, 12.374], [8.202, 1.289, 9.103], [3.009, 4.727, 11.002], [1.189, 4.68, 8.094], [5.832, 3.13, 6.435], [0.897, 8.003, 11.934], [2.469, 7.542, 7.474], [9.342, 5.638, 5.546], [7.582, 5.888, 12.053], [3.312, 0.711, 11.956], [9.357, 4.074, 5.993], [6.7, 7.83, 8.459], [0.802, 9.751, 7.473], [1.532, 6.412, 9.74], [0.252, 5.694, 8.955], [4.373, 0.968, 5.895], [9.897, 6.681, 7.954], [2.63, 5.498, 6.011], [8.235, 4.426, 11.895], [3.447, 0.871, 8.896], [8.381, 1.547, 12.761], [0.734, 9.782, 9.98], [6.727, 1.89, 14.905], [6.827, 6.422, 10.718], [7.42, 2.819, 6.715], [1.883, 1.278, 8.713], [4.527, 6.218, 14.966], [0.444, 3.66, 5.905], [4.423, 2.023, 8.332], [1.805, 4.212, 6.637], [0.62, 0.262, 8.713], [6.614, 5.852, 13.343], [3.784, 10.035, 8.035], [9.432, 7.019, 6.414], [6.34, 7.835, 6.881], [4.568, 10.452, 12.701], [9.695, 5.002, 9.908], [5.867, 7.489, 9.933], [3.706, 6.712, 19.288], [8.34, 2.939, 5.307], [7.462, 1.465, 7.648], [1.446, 9.33, 18.274], [3.744, 0.546, 10.417], [5.877, 6.884, 14.372], [9.225, 3.727, 10.798], [3.583, 6.092, 16.295], [3.541, 6.37, 7.06], [8.438, 3.956, 7.391], [7.844, 0.245, 10.298], [2.795, 9.296, 5.737], [8.254, 1.548, 14.389], [5.598, 9.187, 6.317], [9.746, 9.987, 12.073], [0.24, 7.899, 5.87], [0.729, 9.575, 11.557], [7.817, 3.079, 22.675], [0.834, 3.11, 19.048], [2.26, 6.596, 20.612], [6.871, 9.64, 18.635], [7.816, 10.08, 22.675], [3.978, 1.326, 23.172], [8.781, 3.226, 19.068], [1.313, 6.574, 24.267], [7.86, 1.328, 24.632], [10.345, 6.576, 22.873], [10.344, 3.076, 22.875], [7.429, 3.141, 20.599], [2.608, 4.825, 24.643], [1.313, 3.074, 24.268], [8.777, 6.288, 18.784], [4.055, 10.09, 19.128], [8.929, 1.472, 21.01], [7.86, 4.827, 24.63], [6.567, 3.074, 24.262], [4.264, 5.097, 17.322], [9.23, 4.826, 23.16], [2.288, 3.051, 20.558], [4.865, 4.896, 19.239], [7.698, 10.005, 20.521], [0.167, 1.325, 24.688], [6.383, 4.902, 20.855], [9.166, 1.104, 17.533], [5.421, 1.324, 24.693], [1.231, 8.433, 20.683], [6.944, 7.321, 15.526], [1.313, 10.074, 24.268], [0.166, 4.826, 24.689], [2.567, 6.578, 22.686], [6.19, 9.853, 15.959], [10.237, 4.814, 19.35], [8.959, 4.861, 20.996], [4.914, 1.53, 19.196], [10.343, 10.075, 22.876], [1.247, 1.096, 20.423], [3.71, 1.357, 21.032], [5.091, 10.075, 22.88], [6.567, 6.574, 24.261], [2.608, 1.328, 24.644], [5.42, 8.324, 24.693], [5.054, 8.275, 19.373], [9.23, 1.325, 23.16], [0.831, 6.54, 18.971], [2.565, 3.08, 22.684], [7.818, 6.579, 22.675], [7.547, 6.532, 20.498], [3.195, 10.439, 16.317], [2.608, 8.327, 24.642], [3.98, 8.325, 23.17], [8.966, 8.097, 20.892], [8.31, 6.515, 16.699], [5.42, 4.825, 24.693], [7.859, 8.326, 24.629], [3.604, 3.073, 19.081], [2.532, 10.041, 20.546], [10.054, 1.514, 19.316], [0.166, 8.324, 24.69], [5.091, 3.075, 22.88], [3.541, 7.706, 16.889], [6.567, 10.074, 24.262], [9.231, 8.325, 23.159], [6.189, 6.611, 18.901], [6.118, 3.239, 19.044], [3.77, 8.377, 21.074], [5.092, 6.574, 22.878], [3.978, 4.824, 23.171], [2.565, 10.081, 22.686], [3.669, 4.79, 20.995], [10.269, 8.25, 19.185], [1.926, 10.399, 12.26], [9.161, 8.402, 17.267], [2.029, 5.775, 15.944], [7.287, 4.817, 16.588], [5.123, 0.837, 15.523], [0.68, 5.612, 13.238], [9.05, 2.889, 15.0], [1.168, 4.84, 20.82], [0.521, 4.666, 15.238], [0.1, 3.099, 11.41], [6.475, 1.203, 20.506], [10.324, 7.295, 13.395], [2.122, 8.97, 16.525], [8.72, 0.159, 15.073], [8.017, 10.044, 16.914], [3.126, 2.239, 12.345], [8.798, 6.991, 12.311], [9.466, 10.05, 19.483], [1.797, 3.727, 12.259], [1.492, 3.338, 14.194], [9.917, 4.304, 17.022], [8.215, 3.186, 16.839], [5.302, 1.571, 17.219]]}, "structure_after_r2SCAN": {"cell_angstrom": [10.5, 10.5, 30.0], "elements": "O O O O O O Si O Si Si Si O O O O O Si Si Si O O O O O O Si Si Si O O O Si O O O O Si O O O O Si O O O O Si Si O O Si Si O O Si O O O O O Si Si Si Si O O O Si O O O Si O O Hf O O Hf O Hf O O O Hf O Hf O O O O Hf O Hf Hf Hf Hf O O O O O O Hf O O O Hf O Hf O O O O Hf O O Hf Hf O O O Hf O O Hf O Hf O O O Hf Hf O O O Hf Hf O O O O Hf O O Sn O O O O Te O O O Sn O O Te Te O Sn O O O Sn O O Te O", "tags": "101110011011010001010010011000100001011110010000100011110011111001010101211122122221221112212111211211222111121122221212211221122111221221112221111111111111111111111111", "positions_angstrom": [[8.281, 2.72, 9.916], [5.072, 6.774, 6.605], [4.276, 7.016, 10.051], [6.754, 8.477, 20.573], [7.078, 9.957, 12.672], [7.881, 7.636, 6.267], [1.552, 8.604, 6.61], [5.336, 8.069, 13.282], [3.097, 5.878, 9.804], [4.148, 9.952, 6.442], [8.212, 0.265, 11.859], [5.786, 8.863, 10.765], [2.979, 3.093, 6.512], [9.474, 6.261, 15.308], [3.766, 5.393, 8.334], [9.77, 1.144, 8.699], [4.413, 2.364, 6.743], [5.644, 9.298, 12.311], [8.202, 1.289, 9.103], [3.024, 4.744, 10.98], [1.189, 4.68, 8.094], [5.832, 3.13, 6.435], [0.684, 8.049, 12.007], [2.469, 7.542, 7.474], [9.342, 5.638, 5.546], [7.481, 5.847, 11.999], [3.252, 0.664, 11.938], [9.357, 4.074, 5.993], [6.7, 7.83, 8.459], [0.802, 9.751, 7.473], [1.525, 6.42, 9.741], [0.252, 5.694, 8.955], [4.373, 0.968, 5.895], [9.897, 6.681, 7.954], [2.63, 5.498, 6.011], [8.238, 4.44, 11.865], [3.447, 0.871, 8.896], [8.317, 1.722, 12.58], [0.689, 9.784, 9.987], [6.707, 2.131, 14.695], [6.767, 6.359, 10.638], [7.42, 2.819, 6.715], [1.883, 1.278, 8.713], [4.287, 6.141, 14.678], [0.444, 3.66, 5.905], [4.423, 2.023, 8.332], [1.805, 4.212, 6.637], [0.62, 0.262, 8.713], [6.426, 5.697, 13.209], [3.784, 10.035, 8.035], [9.432, 7.019, 6.414], [6.34, 7.835, 6.881], [4.488, 10.391, 12.676], [9.685, 5.014, 9.895], [5.854, 7.49, 9.905], [4.202, 6.743, 19.136], [8.34, 2.939, 5.307], [7.462, 1.465, 7.648], [1.483, 9.34, 17.864], [3.711, 0.503, 10.408], [5.691, 6.77, 14.179], [9.219, 3.732, 10.773], [3.515, 6.083, 16.115], [3.541, 6.37, 7.06], [8.438, 3.956, 7.391], [7.782, 0.254, 10.266], [2.795, 9.296, 5.737], [8.248, 1.874, 14.199], [5.598, 9.187, 6.317], [9.662, 10.1, 12.062], [0.24, 7.899, 5.87], [0.623, 9.601, 11.568], [8.123, 3.162, 22.475], [1.158, 3.178, 18.903], [2.64, 6.66, 20.384], [6.993, 10.187, 18.504], [8.122, 10.163, 22.476], [4.284, 1.408, 22.972], [9.079, 3.285, 18.891], [1.618, 6.657, 24.067], [8.166, 1.41, 24.432], [10.65, 6.659, 22.673], [10.65, 3.159, 22.675], [7.727, 3.245, 20.415], [2.913, 4.908, 24.443], [1.619, 3.157, 24.068], [9.237, 6.554, 18.666], [4.247, 10.124, 18.908], [9.249, 1.549, 20.803], [8.166, 4.909, 24.43], [6.873, 3.156, 24.062], [4.35, 5.145, 17.102], [9.536, 4.908, 22.96], [2.62, 3.106, 20.364], [5.116, 4.819, 18.925], [8.01, 10.159, 20.354], [0.472, 1.407, 24.488], [6.692, 5.078, 20.421], [9.553, 1.21, 17.33], [5.726, 1.406, 24.493], [1.558, 8.506, 20.406], [6.666, 7.19, 15.397], [1.619, 10.156, 24.068], [0.472, 4.909, 24.489], [2.872, 6.661, 22.486], [6.379, 10.011, 15.798], [10.596, 4.906, 19.164], [9.263, 4.96, 20.788], [5.292, 1.476, 19.041], [10.648, 10.157, 22.677], [1.563, 1.142, 20.224], [4.032, 1.414, 20.833], [5.397, 10.157, 22.68], [6.873, 6.656, 24.061], [2.913, 1.411, 24.444], [5.726, 8.406, 24.493], [5.35, 8.406, 19.153], [9.536, 1.408, 22.96], [1.24, 6.591, 18.797], [2.871, 3.162, 22.485], [8.123, 6.661, 22.475], [7.893, 6.693, 20.289], [3.3, 10.41, 16.037], [2.914, 8.41, 24.442], [4.285, 8.407, 22.97], [9.287, 8.23, 20.773], [8.036, 6.807, 16.736], [5.726, 4.907, 24.493], [8.165, 8.409, 24.43], [3.954, 3.083, 18.897], [2.82, 10.101, 20.395], [10.392, 1.567, 19.115], [0.472, 8.406, 24.49], [5.397, 3.157, 22.68], [3.568, 7.692, 16.683], [6.873, 10.156, 24.062], [9.536, 8.407, 22.96], [6.703, 7.007, 18.43], [6.441, 3.197, 18.847], [4.082, 8.447, 20.88], [5.397, 6.656, 22.678], [4.284, 4.907, 22.972], [2.871, 10.163, 22.486], [3.993, 4.824, 20.758], [10.542, 8.283, 18.964], [1.852, 10.397, 12.257], [9.071, 8.596, 17.041], [1.94, 5.8, 15.92], [7.567, 4.89, 16.96], [5.255, 0.952, 15.339], [0.449, 5.788, 13.251], [9.041, 3.226, 14.782], [1.506, 4.915, 20.638], [0.413, 4.797, 15.082], [0.108, 3.101, 11.358], [6.762, 1.342, 20.508], [10.042, 7.416, 13.474], [2.223, 8.96, 16.161], [8.788, 0.524, 14.902], [8.191, 10.338, 16.714], [3.116, 2.203, 12.308], [8.544, 7.054, 12.374], [9.737, 10.101, 19.282], [1.826, 3.691, 12.181], [1.51, 3.501, 14.099], [10.209, 4.175, 16.905], [8.482, 3.264, 16.802], [5.356, 1.69, 17.017]]}, "run_times": ["melt and quench of 2 cells with the learned potential PET-MAD, 64 runs (168 atoms): 2,907 to 5,144 s each on 4 vCPUs (AMD EPYC).", "r²SCAN relaxation, 128 runs (168 atoms): 144 to 926 s each on 16 vCPUs (AMD EPYC, Intel Xeon).", "HSE06 single point, 4 runs (168 atoms): 432 to 620 s each on 16 vCPUs (AMD EPYC)."]}